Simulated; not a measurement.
{"formula": "K2SiO2S", "space_group": "P-1", "property": "refractive index and optical absorption", "method": {"name": "r²SCAN by independent particles, moved to HSE06's gap, without excitons, local fields, phonons or spin–orbit coupling", "program": "dft", "known_error": "In our tests on 54 crystals with direct gaps over 1.2 eV, it missed the refractive index measured below the gap by 3% on average, while Abbe numbers were about a quarter too high, and absorption near the edge was often only half the measured."}, "notes": ["The remaining notes are on the crystal's structure and ground state.", "The gap in r²SCAN is typically 20 to 30% too narrow, by our tests."], "caution": "The crystal's structure or ground state is in some doubt; see the notes after the results.", "structure": {"cell": {"a": 6.425, "b": 6.284, "c": 6.846, "alpha": 74.7, "beta": 70.15, "gamma": 71.62}, "sites": [["K", "2i", 0.1107, 0.1471, 0.1994], ["K", "2i", 0.4064, 0.5623, 0.26], ["Si", "2i", 0.3862, 0.0207, 0.6815], ["O", "2i", 0.3714, 0.9038, 0.4888], ["O", "2i", 0.434, 0.8378, 0.8794], ["S", "2i", 0.1239, 0.313, 0.7286]], "relaxed_in": "r²SCAN", "starting_structure": "a calculated one from the Open Quantum Materials Database"}, "values": {"refractive_index_at_long_wavelengths": 1.69, "electronic_permittivity": 2.84, "refractive_index_at_589_nm": 1.71, "refractive_index_at_589_nm_by_polarisation": {"at 32° from a": 1.67, "at 8° from c": 1.68, "at 47° from b": 1.78}, "birefringence_at_long_wavelengths": 0.105, "birefringence_at_589_nm": 0.115, "abbe_number": 37, "onset_of_direct_absorption_at_1_per_μm_eV": 5.15, "onset_above_band_gap_eV": 0.37, "onset_of_direct_absorption_at_10_per_μm_eV": 6.39, "direct_absorption_at_589_nm_per_μm": 0, "efficiency_of_an_ideal_solar_cell_0.5_μm_thick_by_direct_absorption_percent": 0.0}, "ground_state": {"method": "r²SCAN", "program": "dft", "energy_above_hull_meV_per_atom": 63, "magnetic_order": "none"}, "notes_on_the_results": {"notes": ["Every transition is moved up by 0.63 eV, which makes the least direct gap 4.82 eV, as in HSE06. The band gap in HSE06 is 4.78 eV, and without phonons nothing is absorbed between the two.", "The transition across r²SCAN's least direct gap, at Γ, is weak: its Kane energy 2|p|²/m is 0.77 eV, as a mean over polarisations. The first transition at that point whose mean Kane energy is 1 eV or more lies 0.81 eV higher.", "Direct absorption that is under 1 per μm, but can still matter in a thick piece, begins at the least direct gap of 4.82 eV.", "Some polarisation reaches 1 per μm at 4.85 eV, and at 5.89 eV all of them do, a spread of 1.04 eV. The first polarisation lies at 23° from c and the last at 39° from b, 88° apart.", "Up to 12 eV, the mean ε₂, smoothed by 0.1 eV, has peaks of 3.6 at 6.9 eV, 3.8 at 8.3 eV and 2.9 at 10.5 eV.", "The onsets share the error of HSE06's gap. In our tests on crystals other than halides to which it gave 4 to 6 eV, HSE06 missed 14 measured band gaps by 0.4 eV on average, nearly always too narrow, and 28 edges of absorption by as much, either way.", "The remaining notes are on the crystal's structure and ground state.", "The crystal's relaxation moved far from the starting structure."]}, "run_times": {"this_property": ["HSE06 single point with band energies (12 atoms, 3×3×3 k-mesh, bands at 7 k-points): 17 s on 16 vCPUs (Intel Xeon).", "r²SCAN single point with independent-particle optics (12 atoms, 80 k-points, 87 bands, k·p interpolation between the k-points): 63 s on 4 vCPUs (Intel Xeon).", "r²SCAN single point with independent-particle optics (12 atoms, 80 k-points, 1 k-point for the optics, 25 empty bands): 30 s on 4 vCPUs (Intel Xeon).", "Together these used 11 vCPU-minutes."]}}